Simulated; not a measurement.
{"series": "Knocking SiF off Si(100)-(2×1), with one F on each dimer atom, from atom 48", "what_changes": "the kick's angle from the normal, at one azimuth", "about": "These values are gathered from the members' own records, and the series may have further members that aren't given here. A pair of members is compared in the methods that have both. The methods disagree on it if two put it in opposite orders, each by more than any stated margin, and it's otherwise too close to tell if one is within that margin. Signs are counted likewise. A percentage is null where the mean size is within the margin. Agreement between methods doesn't show that they're right.", "quantities": [{"quantity": "the least kick that takes it off, in eV", "methods_and_checks": ["Molecular dynamics in r²SCAN in VASP, on few k-points, with each threshold found to within 3%. Where surfaces are compared, each has one site, chosen for its few bonds to the host, and beside a foreign atom if any is. It needn't be the easiest site. A group's atoms all get the same velocity, and the threshold for a recoil of just one of them could be quite different. A sample was searched again in other functionals. Three thresholds in r²SCAN were checked against electron-beam damage. A threshold's largest part is the energy to free an atom, which was checked by 24 elements' cohesive energies, without zero-point or spin–orbit terms. In r²SCAN those are a mean of 0.36 eV (6%) off, and the differences between elements 0.51 eV (25%), of which 94% have the right sign. The three thresholds meet the marks that were set beforehand, but those differences miss theirs, of 20%, so a comparison between elemental solids is rough."], "members": [{"member": "0°", "r²SCAN": 8.19}, {"member": "25°", "note": "After a weaker kick it comes back while moving fast sideways, and might then bounce off.", "r²SCAN": 8.62}, {"member": "50°", "note": "SiF₂ leaves. Its own record lists doubts.", "r²SCAN": 7.71}]}, {"quantity": "the frozen removal energy, in eV", "methods_and_checks": ["In VASP, on few k-points. The energy to take the kicked atoms far away with every atom frozen, theirs and the slab's, as single points on the r²SCAN structure. The slab and the free atoms are each neutral, and each the lowest that a few starting spins led to. The other methods start from r²SCAN's electronic states, and only rVV10 has long-range dispersion. Nothing relaxes, so it's more than a desorption energy. It can't be measured."], "members": [{"member": "0°", "r²SCAN": 6.23, "r²SCAN+rVV10": 6.41, "PBEsol": 6.13, "RPBE": 5.46, "HSE06": 6.29}, {"member": "25°", "r²SCAN": 6.23, "r²SCAN+rVV10": 6.41, "PBEsol": 6.13, "RPBE": 5.46, "HSE06": 6.29}, {"member": "50°", "note": "Its own record lists doubts.", "r²SCAN": 6.23, "r²SCAN+rVV10": 6.41, "PBEsol": 6.13, "RPBE": 5.46, "HSE06": 6.29}], "agreement": {"margin": 0.1, "all methods": {"on_each_member's_sign": {"agree": 3, "disagree": 0}, "on_each_pair's_order": {"agree": 0, "disagree": 0, "too_close_to_tell": 3}}, "r²SCAN+rVV10 against r²SCAN": {"on_each_member's_sign": {"agree": 3, "disagree": 0}, "on_each_pair's_order": {"agree": 0, "disagree": 0, "too_close_to_tell": 3}, "mean_difference": 0.18, "mean_absolute_difference_as_percent_of_the_mean_size": 2.9, "mean_absolute_difference_in_changes_between_members_as_percent_of_their_mean_size": null}, "PBEsol against r²SCAN": {"on_each_member's_sign": {"agree": 3, "disagree": 0}, "on_each_pair's_order": {"agree": 0, "disagree": 0, "too_close_to_tell": 3}, "mean_difference": -0.1, "mean_absolute_difference_as_percent_of_the_mean_size": 1.6, "mean_absolute_difference_in_changes_between_members_as_percent_of_their_mean_size": null}, "RPBE against r²SCAN": {"on_each_member's_sign": {"agree": 3, "disagree": 0}, "on_each_pair's_order": {"agree": 0, "disagree": 0, "too_close_to_tell": 3}, "mean_difference": -0.77, "mean_absolute_difference_as_percent_of_the_mean_size": 12.4, "mean_absolute_difference_in_changes_between_members_as_percent_of_their_mean_size": null}, "HSE06 against r²SCAN": {"on_each_member's_sign": {"agree": 3, "disagree": 0}, "on_each_pair's_order": {"agree": 0, "disagree": 0, "too_close_to_tell": 3}, "mean_difference": 0.06, "mean_absolute_difference_as_percent_of_the_mean_size": 1.0, "mean_absolute_difference_in_changes_between_members_as_percent_of_their_mean_size": null}}}]}